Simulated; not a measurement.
{"formula": "CuFe2S3", "space_group": "Pnma", "property": "the elastic constants, and the bulk, shear and Young's moduli", "method": {"name": "small strains, starting from the crystal as relaxed in optB86b-vdW", "program": "VASP 6.6.1", "run_in": "optB86b-vdW", "as_run": ["VASP strained the relaxed crystal, in optB86b-vdW."], "in_general": "The cell is strained slightly along each independent direction, its atoms are relaxed, and the elastic constants are read from the stresses, in the ground state's own method and magnetic order. The moduli are Hill's means for a dense polycrystal at 0 K. They say how a perfect crystal gives at first, and nothing of when it yields or breaks. Our DFT code, VASP or ABINIT gives the forces and stresses, and our own scripts fit the constants to them. Outside our DFT code they also relax the atoms, and they correct VASP's stress for its cutoff."}, "notes": ["VASP strained the relaxed crystal, in optB86b-vdW."], "values": {"bulk_modulus_in_GPa": null, "shear_modulus_in_GPa": null, "Young's_modulus_in_GPa": null}, "structure": {"cell": {"a": 6.196, "b": 10.841, "c": 6.28}, "sites": [["Cu", "4c", 0.115, 0.25, 0.0748], ["Fe", "8d", 0.1278, 0.0855, 0.5813], ["S", "4c", 0.2496, 0.25, 0.4115], ["S", "8d", 0.2341, 0.5828, 0.4041]], "relaxed_in": "optB86b-vdW", "starting_structure": "a measured one from the Crystallography Open Database"}, "notes_on_the_results": {"notes": ["Stiffness: no result. A strained cell's calculation didn't finish."]}, "run_times": {"this_calculation": ["The learned potential PET-OMat, finite-difference Hessian to precondition DFT's relaxation, 6 runs (24 atoms): 15 s each on 4 vCPUs (AMD EPYC), summing to 90 s.", "VASP, optB86b-vdW relaxation in a fixed cell for the elastic constants, 5 runs (24 atoms, 540 k-points, spin-polarised): from 4.2 h (3 steps) to 7.6 h (5 steps) on 32 vCPUs, summing to 26 h.", "VASP, optB86b-vdW relaxation in a fixed cell for the elastic constants, unfinished (24 atoms, 540 k-points, spin-polarised): 10 h on 32 vCPUs (AMD EPYC).", "Together these used 1146 vCPU-hours."]}}